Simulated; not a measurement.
{"formula": "Al2W3O12", "space_group": "Pbcn", "property": "band gap", "method": {"name": "HSE06, without phonons or spin–orbit coupling, but for the values that name the coupling", "program": "dft"}, "notes": ["HSE06's band edges were sought on its k-mesh, at points where the ground state's bands lie at or near their edges, and where its own levels pointed to a narrower gap. So a place that symmetry doesn't fix is usually taken from those bands, and is only rough.", "The change that spin–orbit coupling makes to the gap is from HSE06 made self-consistent with it.", "Coordinates of k are in the reciprocal axes of the conventional cell."], "values": {"band_gap_eV": 6.12, "gap_type": "indirect", "valence_top_at": "Γ", "conduction_bottom_at": "near k = (0, 0.39, 0)", "least_direct_gap_eV": 6.18, "least_direct_gap_at": "near k = (0, 0.2, 0)", "band_gap_with_spin_orbit_eV": 6.09, "least_direct_gap_with_spin_orbit_eV": 6.13}, "structure": {"cell": {"a": 12.607, "b": 9.075, "c": 9.158}, "sites": [["Al", "8d", 0.1195, 0.2502, 0.0346], ["W", "4c", 0, 0.5239, 0.25], ["W", "8d", 0.1448, 0.1029, 0.3805], ["O", "8d", 0.0208, 0.1815, 0.4263], ["O", "8d", 0.0642, 0.3652, 0.8818], ["O", "8d", 0.0961, 0.4099, 0.1651], ["O", "8d", 0.1394, 0.0902, 0.9076], ["O", "8d", 0.1703, 0.1369, 0.193], ["O", "8d", 0.2444, 0.1818, 0.4922]], "relaxed_in": "r²SCAN", "starting_structure": "a calculated one from the Materials Project"}, "ground_state": {"method": "r²SCAN", "program": "dft", "energy_above_hull_meV_per_atom": 12, "band_gap_eV": 5.03, "band_gap_with_spin_orbit_eV": 4.98, "magnetic_order": "none"}, "notes_on_the_results": {"notes": ["At their nearest, the two edges' k-points lie 0.27 Å⁻¹ apart.", "The remaining notes are on the crystal's structure and ground state.", "The crystal's relaxation began in space group P2_1 with 68 atoms in the primitive cell, and ended within 0.03 Å of the higher symmetry of space group Pbcn."], "on_the_method": {"known_error": "In our tests on 35 oxides of early transition metals to which it gave over 4 eV, HSE06's gap was always wider than the measured one, mostly an edge of absorption, by 1.0 eV on average."}}, "run_times": {"this_property": ["HSE06 single point with band energies, 2 runs (68 atoms, 4 k-points): 40 s (bands at 2 k-points) and 84 s (bands at 6 k-points) on 32 vCPUs (AMD EPYC).", "HSE06+SOC single point with band energies (68 atoms, 4 k-points, bands at 2 k-points): 24 min on 16 vCPUs (Intel Xeon).", "Together these used 7.6 vCPU-hours."]}}